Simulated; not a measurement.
{"formula": "Rb2Mg3CdF12", "space_group": "R-3m", "property": "relaxed structure and formation energy", "method": {"name": "r²SCAN", "program": "dft", "known_error": "On oxides and halides in our tests, it missed measured formation enthalpies by 0.07 eV per atom and volumes by 1% on average. Its competing phases and elements may have used any of our builds. Put on one zero, their energies agreed within 0.13 meV per atom in nine of ten, but about one magnetic run in fifty ended in another state."}, "notes": ["A learned potential took the relaxation's first steps, and DFT finished it. No distortion of lower symmetry was looked for, except any that an order of spins or orbitals brings, so the crystal may be unstable against one.", "The hull is built from a list of measured and predicted phases of these elements, in the same method. Most of those were relaxed by a learned potential and then loosely by DFT, which in a few left the potential's cell as it was.", "A label such as F1 counts that element's sites, in the structure's order.", "The formation energy is relative to bcc Rb, hcp Mg, hcp Cd and F₂ molecules.", "Our list of phases has no other structure of this formula, so none was compared.", "r²SCAN can choose the wrong magnetic order, or give one to a crystal that really has none."], "caution": "Some of these results are doubtful; see the notes after them.", "values": {"formation_energy_eV_per_atom": -2.947, "energy_above_hull_meV_per_atom": 80, "cohesive_energy_eV_per_atom": 3.96, "band_gap_eV": 0.1, "gap_is_direct": false, "least_direct_gap_eV": 0.14, "density_g_per_cm3": 3.47, "volume_Å3_per_atom": 15.55, "magnetic_order": "ferromagnetic", "kind_of_order_is_decided_in_this_method": true, "net_moment_μB_per_formula_unit": 2.0, "dimensions_of_bonding": 3, "is_polar": false, "nearest_neighbours_Å": {"Mg–F": 1.94, "Cd–F": 2.08, "Rb–F": 3.03}, "neighbours": {"Rb": "15 F at 3.03 to 3.65 Å [3 more F at 4.19 Å]", "Mg": "6 F (4 at 1.94 and 2 at 2.02 Å) [MgF₆ octahedron, angles 86 to 94°]", "Cd": "6 F at 2.08 Å [CdF₆ octahedron, angles 84 to 96°]", "F1": "2 Mg at 1.94 Å (139° apart) and 2 Rb at 3.03 and 3.41 Å", "F2": "1 Mg at 2.02 Å, 1 Cd at 2.08 Å and 3 Rb (1 at 3.25 and 2 at 3.65 Å)"}, "shortest_distances_of_other_pairs_Å": {"Mg–Mg": 3.63, "Mg–Cd": 3.71, "Rb–Rb": 3.88}, "lowest_mixture_of_other_formulas": [{"formula": "Rb2MgCdF6", "space_group": "Fm-3m", "share_of_atoms": 0.556, "formation_energy_eV_per_atom": -3.138, "structure_is_from": "Alexandria"}, {"formula": "MgF2", "space_group": "P4_2/mnm", "share_of_atoms": 0.333, "formation_energy_eV_per_atom": -3.835, "structure_is_from": "the Materials Project"}, {"formula": "F2", "space_group": "C2/c", "share_of_atoms": 0.111, "formation_energy_eV_per_atom": -0.048, "structure_is_from": "the Materials Project"}], "energy_above_that_mixture_meV_per_atom": 80}, "structure": {"cell": {"a": 7.266, "c": 18.372}, "sites": [["Rb", "6c", 0, 0, 0.3944], ["Mg", "9d", 0.5, 0, 0.5], ["Cd", "3a", 0, 0, 0], ["F", "18h", 0.1302, 0.8698, 0.1842], ["F", "18h", 0.1424, 0.8576, 0.942]], "relaxed_in": "r²SCAN", "before_relaxation": {"source": "a calculated one from the Alexandria database", "space_group": "R-3m", "cell": {"a": 7.416, "c": 18.607}, "sites": [["Rb", "6c", 0, 0, 0.3848], ["Mg", "9d", 0.5, 0, 0.5], ["Cd", "3a", 0, 0, 0], ["F", "18h", 0.1295, 0.8705, 0.1837], ["F", "18h", 0.1451, 0.8549, 0.9414]]}}, "notes_on_the_results": {"notes": ["Through its 6 F, Mg shares corners with 4 Mg (Mg–F–Mg 139°) and 2 Cd. Through its 6 F, Cd shares corners with 6 Mg. That count leaves out Rb.", "The band gap is indirect, from a point near k = (0.32, 0.32, 0) to the zone-boundary point k = (0, 0, 1.5). Both edges of the gap belong to the minority spin. The least direct gap within one spin lies at a point near k = (0.25, 0.25, 0). Here k is in the reciprocal axes of the conventional cell.", "In r²SCAN, a gap as narrow as this crystal's is often half the real one, or less."]}, "run_times": {"relaxation_and_ground_state": ["The learned potential PET-MAD, first guess at the structure, which DFT may not use (18 atoms): 15 s on 4 vCPUs (AMD EPYC).", "r²SCAN single point, 4 runs (18 atoms): from 11 s (50 k-points, light settings) to 27 s (3×3×3 k-mesh, spin-polarised) on 4 vCPUs (Intel Xeon), summing to 75 s.", "r²SCAN single point, 9 runs (spin-polarised): from 8 s (36 atoms, 25 k-points, light settings) to 49 s (72 atoms, 49 k-points) on 16 vCPUs, summing to 2.1 min.", "r²SCAN relaxation (18 atoms, 5×5×5 k-mesh, spin-polarised, 7 steps): 14 s on 16 vCPUs (Intel Xeon).", "r²SCAN single point with band energies, 2 runs (18 atoms, 196 k-points, spin-polarised): 20 s (bands at 61 k-points) and 53 s (bands at 38 k-points) on 16 vCPUs (Intel Xeon).", "Together these used 63 vCPU-minutes."]}}